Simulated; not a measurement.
{"formula": "BaSr(SeO3)2", "space_group": "R-3", "property": "Seebeck coefficient against doping and temperature", "of": {"carriers": "electrons"}, "method": {"name": "Boltzmann equation at a constant relaxation time, on HSE06's bands with spin–orbit coupling, as our own script fitted them to its levels and r²SCAN's", "program": "The DFT code and BoltzTraP2 26.3.1", "known_error": "In our only tests with gaps over 1 eV in r²SCAN, on three oxides and TiCoSb, whose gaps reach 2.2 eV, it fell short of all 14 measured coefficients, typically by a third."}, "notes": ["BoltzTraP2 interpolated the bands from 252 k-points that symmetry leaves distinct, and misses further points near the edges by about 1 meV.", "Each mass is that of one parabolic band with as many electrons and the same conductivity or Seebeck coefficient.", "The values without an axis are for grains of all orientations side by side.", "While one sign of carrier conducts, the coefficient depends on how the relaxation time changes with energy, and not on its length. The second set of values has scattering in proportion to the density of states, which in doped crystals missed measurements by more, nearly always falling short, and sometimes had the wrong sign.", "Doping only moves the Fermi level in the static crystal's bands, which is crude at 10²¹ per cm³. Phonon drag and polarons are left out, and whether the crystal can be so doped or so heated isn't calculated.", "The remaining notes are on the crystal's structure and ground state.", "The gap in r²SCAN is typically 20 to 30% too narrow, by our tests."], "caution": "Some of these results are doubtful; see the notes after them.", "structure": {"cell": {"a": 5.862, "c": 18.12}, "sites": [["Ba", "3a", 0, 0, 0], ["Sr", "3b", 0, 0, 0.5], ["Se", "6c", 0, 0, 0.2084], ["O", "18f", 0.034, 0.2795, 0.2475]], "relaxed_in": "r²SCAN", "starting_structure": "a calculated one from the Alexandria database"}, "values": {"net_doping_per_cm3": [1e+18, 1e+19, 1e+20, 1e+21], "seebeck_coefficient_microvolt_per_K": {"300 K": [-722, -524, -326, -132], "600 K": [-777, -579, -380, -181], "900 K": [-801, -602, -404, -203]}, "seebeck_coefficient_with_scattering_by_density_of_states_microvolt_per_K": {"300 K": [-709, -511, -314, -127], "600 K": [-778, -580, -382, -187], "900 K": [-806, -607, -409, -209]}, "seebeck_coefficient_by_axis_microvolt_per_K": {"a": {"300 K": [-722, -523, -325, -131], "600 K": [-776, -578, -379, -180], "900 K": [-799, -601, -402, -201]}, "c": {"300 K": [-726, -528, -330, -139], "600 K": [-784, -585, -387, -188], "900 K": [-809, -611, -412, -212]}}, "conductivity_over_relaxation_time_1e18_per_ohm_m_s": {"300 K": [0.013, 0.13, 1.3, 12], "600 K": [0.012, 0.12, 1.2, 11], "900 K": [0.011, 0.11, 1.1, 10]}, "conductivity_over_relaxation_time_by_axis_1e18_per_ohm_m_s": {"a": {"300 K": [0.016, 0.16, 1.6, 16], "600 K": [0.015, 0.15, 1.5, 14], "900 K": [0.014, 0.14, 1.4, 13]}, "c": {"300 K": [0.0052, 0.052, 0.52, 5.1], "600 K": [0.0051, 0.051, 0.51, 5.0], "900 K": [0.0048, 0.048, 0.48, 4.7]}}, "fermi_level_above_the_conduction_band_bottom_eV": {"300 K": [-0.16, -0.1, -0.04, 0.04], "600 K": [-0.37, -0.25, -0.12, 0.01], "900 K": [-0.58, -0.4, -0.22, -0.02]}, "conductivity_mass_in_electron_masses": {"300 K": [2.2, 2.2, 2.2, 2.3], "600 K": [2.4, 2.4, 2.4, 2.5], "900 K": [2.6, 2.6, 2.6, 2.7]}, "seebeck_mass_in_electron_masses": {"300 K": [5.9, 5.9, 5.8, 5.1], "600 K": [4.5, 4.5, 4.5, 4.1], "900 K": [3.6, 3.6, 3.6, 3.3]}, "highest_power_factor_over_relaxation_time_1e10_W_per_m_K2_s": {"300 K": 22, "600 K": 37, "900 K": 42}, "doping_at_that_power_factor_per_cm3": {"300 K": 6e+20, "600 K": 1e+21, "900 K": 1e+21}, "seebeck_coefficient_at_that_power_factor_microvolt_per_K": {"300 K": -169, "600 K": -181, "900 K": -203}, "gap_of_these_bands_eV": 5.66}, "ground_state": {"method": "r²SCAN", "program": "dft", "energy_above_hull_meV_per_atom": 95, "magnetic_order": "none"}, "notes_on_the_results": {"notes": ["The bands are r²SCAN's, corrected by a fit to HSE06's own levels at 44 k-points. Near the edges the fit misses a point that is left out of it by about 2 meV, on average.", "The bands have a gap of 5.66 eV, against a gap of 4.71 eV in r²SCAN with spin–orbit coupling.", "Within 0.3 eV of their bottom, the conduction bands have minima at a point near k = (0.57, −0.29, 0.86) (2 valleys). Here k is in the reciprocal axes of the conventional cell. Valleys with a barrier of under 15 meV between them count as one.", "The highest power factor is sought among the dopings of 10¹⁷ to 10²¹ per cm³ that give the coefficient the carriers' own sign, and leave the Fermi level within 0.5 eV of the gap. At 600 and 900 K it is still rising at one of those limits."]}, "run_times": {"this_property": ["r²SCAN+SOC single point with band energies, 4 runs (10 atoms, 4×4×4 k-mesh): from 4 s (bands at 5 k-points) to 57 s (bands at 128 k-points) on 16 vCPUs, summing to 90 s.", "Gaussian-process model of a hybrid's correction to the bands, 3 runs: 1 s each on 4 vCPUs (AMD EPYC), summing to 3 s.", "HSE06+SOC single point with band energies, 2 runs (10 atoms, 25 k-points, light settings): 1.8 min (bands at 17 k-points) and 3.7 min (bands at 22 k-points) on 16 vCPUs (Intel Xeon).", "BoltzTraP2, band interpolation and Boltzmann transport (10 atoms, 7 bands, 252 irreducible k-points): 6 s on 4 vCPUs (AMD EPYC).", "BoltzTraP2, band interpolation and search for valleys (10 atoms, 7 bands, 252 irreducible k-points): 3 s on 4 vCPUs (AMD EPYC).", "Together these used 1.9 vCPU-hours."]}}